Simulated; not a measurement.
{"formula": "Mg2GeSe4", "space_group": "I-42m", "property": "phonon spectrum", "method": {"name": "harmonic phonons by finite displacements in r²SCAN+rVV10", "program": "The DFT code for the forces and phonopy 4.13 for the interpolation, with our own scripts for the force constants and sums", "known_error": "In our tests of r²SCAN on insulators without moments, the highest optical frequency at Γ, without any longitudinal shift, was typically 1.3% from the measured one (91 crystals) and the entropy at 298 K 1.2% (62), with nine in ten within about 6 and 4%, but one soft polar mode was 30% too low."}, "notes": ["The force constants are from frozen waves at 4 distinct wavevectors, on a superlattice that is at least 12 Å across.", "The LO–TO splitting is from Born charges and ε∞ found by perturbation theory with r²SCAN.", "The optical frequencies at Γ are without the shift of the longitudinal modes.", "The sums over the modes are given whether or not the crystal survives to each temperature, and leave out anharmonicity and thermal expansion.", "An instability between the calculated wavevectors could be missed, as could a weak one to a uniform strain.", "The Debye temperature is that of a Debye spectrum with the same mean frequency, and can lie far from the usual one, which rests on the sound waves.", "The dispersion's lines are in the reciprocal axes of the conventional cell, and run from Γ up to the wave that doubles the primitive cell. A point with * is interpolated, which is least sure for the lowest branches, and can make a real mode imaginary. At ζ = 0 the longitudinal modes have their shift for that direction.", "Wavevectors q are in the reciprocal axes of the conventional cell.", "The remaining notes are on the crystal's structure and ground state.", "The gap in r²SCAN+rVV10 is typically 20 to 30% too narrow, by our tests."], "caution": "The crystal's structure or ground state is in some doubt; see the notes after the results.", "values": {"has_imaginary_modes": false, "highest_frequency_cm-1": 337, "optical_frequencies_at_gamma_cm-1": [66, 66, 108, 112, 117, 117, 121, 163, 209, 251, 266, 268, 274, 274, 289, 289, 293, 293], "highest_longitudinal_frequency_at_gamma_cm-1": 337, "frequencies_at_zone_boundary_cm-1": {"q = (1/2, 1/2, 0)": [35, 56, 59, 61, 69, 87, 87, 102, 122, 137, 176, 201, 256, 264, 269, 285, 292, 292, 296, 298, 307], "q = (1/2, 0, 1/2)": [35, 50, 58, 68, 69, 87, 103, 113, 122, 136, 150, 204, 255, 261, 265, 280, 280, 286, 298, 313, 319], "q = (0, 0, 1)": [59, 59, 64, 64, 64, 88, 93, 93, 101, 106, 188, 195, 259, 270, 270, 270, 284, 284, 305, 327, 327]}, "dispersion_cm-1": {"(ζ, 0, 0)": {"ζ = 0": [0, 0, 0, 66, 68, 108, 112, 117, 117, 121, 163, 209, 251, 266, 268, 274, 276, 289, 292, 293, 337], "ζ = 1/4*": [24, 32, 41, 62, 72, 100, 108, 114, 120, 122, 162, 207, 252, 263, 264, 276, 280, 287, 296, 296, 333], "ζ = 1/2*": [42, 55, 56, 57, 74, 89, 94, 114, 118, 139, 153, 202, 255, 261, 267, 279, 281, 290, 300, 300, 325], "ζ = 3/4*": [55, 58, 59, 66, 70, 79, 88, 101, 111, 128, 173, 197, 258, 263, 274, 274, 285, 293, 297, 315, 325], "ζ = 1": [59, 59, 64, 64, 64, 88, 93, 93, 101, 106, 188, 195, 259, 270, 270, 270, 284, 284, 305, 327, 327]}, "(ζ, ζ, 0)": {"ζ = 0": [0, 0, 0, 66, 68, 108, 112, 117, 117, 121, 163, 209, 251, 266, 268, 274, 276, 289, 292, 293, 337], "ζ = 1/8*": [20, 24, 30, 65, 70, 102, 112, 114, 117, 123, 163, 208, 252, 264, 266, 276, 277, 289, 294, 295, 333], "ζ = 1/4*": [36, 44, 50, 61, 74, 92, 104, 110, 114, 126, 167, 205, 254, 261, 266, 278, 281, 288, 298, 299, 324], "ζ = 3/8*": [39, 54, 58, 59, 81, 82, 89, 105, 119, 133, 173, 202, 255, 263, 268, 284, 285, 289, 299, 300, 312], "ζ = 1/2": [35, 56, 59, 61, 69, 87, 87, 102, 122, 137, 176, 201, 256, 264, 269, 285, 292, 292, 296, 298, 307]}, "(0, 0, ζ)": {"ζ = 0": [0, 0, 0, 66, 66, 108, 112, 117, 117, 126, 163, 209, 260, 268, 274, 274, 289, 289, 293, 293, 309], "ζ = 1/4*": [20, 20, 29, 67, 67, 102, 111, 113, 113, 124, 167, 207, 262, 267, 273, 273, 288, 288, 299, 299, 308], "ζ = 1/2*": [38, 38, 55, 68, 68, 86, 104, 104, 109, 118, 176, 201, 264, 266, 272, 272, 286, 286, 307, 312, 312], "ζ = 3/4*": [52, 52, 67, 67, 71, 76, 96, 96, 106, 110, 185, 196, 261, 269, 271, 271, 285, 285, 305, 322, 322], "ζ = 1": [59, 59, 64, 64, 64, 88, 93, 93, 101, 106, 188, 195, 259, 270, 270, 270, 284, 284, 305, 327, 327]}}, "density_of_states": {"bin_width_cm-1": 20, "percent_of_modes": [0, 3, 10, 12, 8, 10, 4, 3, 3, 1, 4, 0, 4, 14, 14, 9, 2]}, "mean_frequency_cm-1": 178, "mean_frequency_by_element_cm-1": {"Mg": 246, "Ge": 206, "Se": 138}, "debye_temperature_of_the_mean_frequency_K": 342, "widest_gap_cm-1": 42, "branch_groups": [{"branches": 11, "range_cm-1": [0, 188], "kinetic_energy_percent": {"Se": 78, "Ge": 11, "Mg": 11}}, {"branches": 1, "range_cm-1": [195, 209], "kinetic_energy_percent": {"Se": 94}}, {"branches": 9, "range_cm-1": [251, 337], "kinetic_energy_percent": {"Mg": 53, "Se": 27, "Ge": 20}}], "zero_point_energy_meV_per_atom": 33.2, "vibrational_free_energy_meV_per_atom": {"50 K": 32, "100 K": 27, "200 K": 7, "298 K": -24, "600 K": -162, "1000 K": -404}, "vibrational_entropy_J_per_K_mol_atoms": {"50 K": 5.3, "100 K": 13.2, "200 K": 25.9, "298 K": 34.8, "600 K": 51.5, "1000 K": 64.1}, "isochoric_heat_capacity_J_per_K_mol_atoms": {"50 K": 8.2, "100 K": 15.0, "200 K": 21.2, "298 K": 23.1, "600 K": 24.5, "1000 K": 24.8}, "isochoric_specific_heat_at_298_K_J_per_g_K": 0.37, "mean_on_site_force_constant_N_per_m": {"Mg": 96, "Ge": 227, "Se": 122}, "rms_displacement_along_one_axis_at_298_K_Å": {"Mg": 0.134, "Ge": 0.115, "Se": 0.128}, "rms_displacement_along_one_axis_at_0_K_Å": {"Mg": 0.062, "Ge": 0.044, "Se": 0.048}, "rms_displacement_by_axis_at_298_K_Å": {"Mg": {"c": 0.149, "perpendicular to c": 0.125}, "Ge": {"c": 0.111, "perpendicular to c": 0.118}, "Se": {"c": 0.139, "perpendicular to c": 0.122}}}, "structure": {"cell": {"a": 6.124, "c": 10.111}, "sites": [["Mg", "4d", 0, 0.5, 0.25], ["Ge", "2a", 0, 0, 0], ["Se", "8i", 0.2382, 0.2382, 0.113]], "relaxed_in": "r²SCAN+rVV10", "starting_structure": "a calculated one from the Alexandria database"}, "ground_state": {"method": "r²SCAN+rVV10", "program": "dft", "energy_above_hull_meV_per_atom": 58, "magnetic_order": "none"}, "notes_on_the_results": {"notes": ["The zone's boundary is listed only where a wave doubles the cell. The softest mode there has 72% of its kinetic energy on Se, 15% on Mg and 14% on Ge.", "The remaining notes are on the crystal's structure and ground state.", "The crystal lies 58 meV per atom above another structure of this formula, one from the Materials Project in space group Pnma."]}, "run_times": {"this_property": ["r²SCAN+rVV10 single point, 9 runs (7 atoms, 128 k-points): 19 to 40 s each on 4 vCPUs (Intel Xeon), summing to 3.7 min.", "r²SCAN+rVV10 single point, 21 runs (14 atoms, 64 k-points): 7 to 30 s each on 16 vCPUs, summing to 5.4 min.", "r²SCAN DFPT permittivity and Born charges with their ground state (7 atoms, 75 k-points, further k-points of its own for the field's response): 48 s on 4 vCPUs (Intel Xeon).", "phonopy, phonon spectrum and thermal properties from given force constants (7 atoms): 1 s on 4 vCPUs (AMD EPYC).", "phonopy, phonon density of states from given force constants (7 atoms): 1 s on 4 vCPUs (Intel Xeon).", "phonopy, phonon dispersion from given force constants (7 atoms): 1 s on 4 vCPUs (Intel Xeon).", "Together these used 1.8 vCPU-hours."]}}